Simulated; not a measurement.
{"formula": "YScZn4", "space_group": "Immm", "property": "relaxed structure and formation energy", "method": {"name": "r²SCAN", "program": "dft", "known_error": "On alloys and other crystals with few anions or none in our tests, it missed measured formation enthalpies by 0.05 eV per atom and volumes by 1.5% on average. Its competing phases and elements may have used any of our builds. Put on one zero, their energies agreed within 0.13 meV per atom in nine of ten, but about one magnetic run in fifty ended in another state."}, "notes": ["A learned potential took the relaxation's first steps, and DFT finished it. No distortion of lower symmetry was looked for, except any that an order of spins or orbitals brings, so the crystal may be unstable against one.", "The hull is built from a list of measured and predicted phases of these elements, in the same method. Most of those were relaxed by a learned potential and then loosely by DFT, which in a few left the potential's cell as it was.", "In our tests the cohesive energies of 22 transition metals missed by 0.4 eV per atom on average, and a compound carries its elements' errors in proportion.", "The states at the Fermi level are averaged over about 0.1 eV.", "The formation energy is relative to hcp Y (ferromagnetic in r²SCAN, unlike the real metal; the moments lower that metal by about 40 meV per Y atom), hcp Sc (ferromagnetic in r²SCAN, unlike the real metal; the moments lower that metal by about 40 meV per Sc atom) and hcp Zn."], "values": {"formation_energy_eV_per_atom": -0.407, "energy_above_hull_meV_per_atom": 32, "cohesive_energy_eV_per_atom": 2.75, "band_gap_eV": 0.0, "states_at_fermi_level_per_eV_per_atom": 0.57, "unenhanced_sommerfeld_coefficient_mJ_per_K2_per_mol_of_atoms": 1.34, "density_g_per_cm3": 5.9, "volume_Å3_per_atom": 18.56, "magnetic_order": "none", "dimensions_of_bonding": 3, "is_polar": false, "nearest_neighbours_Å": {"Zn–Zn": 2.52, "Sc–Zn": 2.98, "Y–Zn": 2.99}, "neighbours": {"Y": "12 Zn (4 at 2.99 and 8 at 3.08 Å) and 2 Sc at 3.38 Å", "Sc": "12 Zn (8 at 2.98 and 4 at 3.09 Å) and 2 Y at 3.38 Å", "Zn": "4 Zn (3 at 2.52 and 1 at 3.20 Å), 3 Sc (2 at 2.98 and 1 at 3.09 Å) and 3 Y (1 at 2.99 and 2 at 3.08 Å)"}, "lowest_mixture_of_other_formulas": [{"formula": "ScZn2", "space_group": "P6/mmm", "share_of_atoms": 0.5, "formation_energy_eV_per_atom": -0.407, "structure_is_by_analogy": true}, {"formula": "YZn2", "space_group": "Imma", "share_of_atoms": 0.5, "formation_energy_eV_per_atom": -0.453, "structure_is_by_analogy": true}], "energy_above_that_mixture_meV_per_atom": 23}, "structure": {"cell": {"a": 4.348, "b": 6.757, "c": 7.579}, "sites": [["Y", "2a", 0, 0, 0], ["Sc", "2d", 0.5, 0, 0.5], ["Zn", "8l", 0, 0.2366, 0.3338]], "relaxed_in": "r²SCAN", "before_relaxation": {"source": "a calculated one from the Alexandria database", "space_group": "Immm", "cell": {"a": 4.42, "b": 6.707, "c": 7.682}, "sites": [["Y", "2a", 0, 0, 0], ["Sc", "2d", 0.5, 0, 0.5], ["Zn", "8l", 0, 0.2382, 0.3341]]}}, "notes_on_the_results": {"notes": ["The crystal lies 32 meV per atom above another structure of this formula, one built by analogy with a form of YMgZn₄, in space group P6/mmm. That structure has a formation energy of −0.439 eV per atom and 18.6 Å³ per atom, and is listed with 6 atoms in its primitive cell. On its own mesh of k-points, that structure's gap is zero in r²SCAN.", "No lower state came from starting with parallel or opposed spins."]}, "run_times": {"relaxation_and_ground_state": ["The learned potential PET-MAD, first guess at the structure, which DFT may not use (6 atoms): 18 s on 4 vCPUs (AMD EPYC).", "r²SCAN single point, 9 runs: from 6 s (6 atoms, 288 k-points, light settings) to 20 s (12 atoms, 144 k-points, spin-polarised, light settings) on 4 vCPUs, summing to 1.8 min.", "r²SCAN single point, 3 runs (12 atoms, spin-polarised, light settings): from 10 s (160 k-points) to 13 s (192 k-points) on 16 vCPUs, summing to 34 s.", "r²SCAN relaxation (6 atoms, 360 k-points, 5 steps): 15 s on 4 vCPUs (Intel Xeon).", "r²SCAN single point with band energies (6 atoms, 500 k-points, bands at 317 k-points): 19 s on 16 vCPUs (Intel Xeon).", "Together these used 23 vCPU-minutes."]}}